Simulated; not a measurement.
{"property": "capture of carriers at a defect's level", "host": "β-Si₃N₄", "formula": "Si3N4", "space_group": "P6_3/m", "defect": "Ti on a site of Si next to an interstitial H", "symbol": "Ti_Si–H_i", "level": "(-1/-2)", "series": ["Capture at the levels of Ti_Si–H_i in β-Si₃N₄", "Capture at the (-1/-2) level of Ti_Si in β-Si₃N₄, alone and with a neighbouring defect", "Capture at the (-1/-2) level of H_i in β-Si₃N₄, alone and with a neighbouring defect"], "method": "Every value is calculated by DFT, and not measured, in our plane-wave PAW DFT code. Each is under its method's name: the screened hybrid HSE06; DD-r²SCAN, which is r²SCAN with a share of 1/ε∞ = 0.248 of unscreened exact exchange; the middle-range hybrid HISS; or plain r²SCAN, whose gap is too narrow. The cell has 168 sites, on r²SCAN's lattice, with one mean-value k-point and smooth cutoffs centred on 480 eV (HSE06 and HISS) and 510 eV (DD-r²SCAN and r²SCAN). Each charge's start came from a search of many sites, shapes and spins in r²SCAN and HSE06, on an earlier build. HSE06 relaxed those starts. To find two states that a downhill path joins, one charge's structure is then given the other charge and relaxed. Each method relaxed both states at those spins, and followed each along the line through the minima, with closed shells kept unpolarised. Lower electronic states were searched for at both minima's structures, and not at the other points. The points take a looser SCF tolerance than the default, which moved a test's energy by under 0.2 meV. Where the carrier leaves its orbital on the defect, the difference of the two curves is extended as a straight line. Levels have Kumagai and Oba's correction (Phys. Rev. B 89, 195205), and count from that method's own band edges. The ions beyond the cell are added, as a second vibration that a point charge displaces, to the relaxation energies, Huang–Rhys factors, light, barriers and cross-sections. Cross-sections follow Alkauskas, Yan and Van de Walle (Phys. Rev. B 90, 075202), on each method's anharmonic curves. All take HSE06's electron–phonon coupling with the bands within 26 meV of the edge, uncorrected for the cell's charge, and a point charge's Sommerfeld factor at HSE06's harmonic mean mass. That analysis is by our own code. There is no spin–orbit coupling, dispersion term, vibrational entropy or narrowing of the gap by vibrations.", "lab_check": {"result": "This kind missed most of the marks that were set before it was compared with measurements. Only its levels passed. The figures are HSE06's, mostly for Si, Ge and GaN, and no gate oxide or silicon nitride was checked.", "levels": "Passed in HSE06 and DD-r²SCAN, and missed in the other two. 55 of 57 were found, and missed by 0.13 eV on average (10% of the gap), and by up to 0.67. DD-r²SCAN's missed by 0.13, HISS's by 0.18 and r²SCAN's by 0.28. Differences within a host missed by 0.14 eV, which is 90% of their mean size, though those over 0.2 eV had the right sign in 93% of pairs. The only three in oxides (Ga₂O₃ and ZnO) were all about 0.4 eV too shallow (34 to 71% of their depth). HSE06's gaps of GaN and AlN are 8% too narrow, and the other hybrids' 5 to 16% too wide. Oxides' gaps may be further off.", "relaxation_energies": "Missed. 20 were too large by 0.17 eV on average (53% of the measured mean), as an offset and not a factor, and the other hybrids' were larger still. In GaN about 0.07 eV of that comes from how the measured ones are defined. Changes within a host were good to 28%, and those over 0.1 eV had the right sign in 96% of pairs. Ten phonon energies were 37% too low, largely as they leave out the ions beyond the cell.", "light": "Missed. All 16 energies were too low, by 0.45 eV on average (17%; DD-r²SCAN's missed by 12% and HISS's by 11%) and by up to 1.3 in ZnO, though changes over 0.2 eV within a host all had the right sign. Ten widths in GaN were within 11% on average, but their order was unreliable.", "cross_sections": "Missed badly. 30 of 44 got a value. The 16 that release under three times their relaxation energy were off by a median factor of 10, and by up to 10⁵. The other 14 were off by a median factor of about 6,000, and by up to 10¹⁰ or more, nearly all too low, as were all 7 at attractive centres.", "barriers": "Missed. The cross-sections' own had a value for only 11, which missed by 0.02 eV on average, or as much as their size. Of the 16 classical barriers on the curves, 8 were under 0.1 eV, and the rest were 0.12 to 2.3 eV. So a high barrier or a small cross-section here doesn't show that the real capture is slow."}, "known_error": "A random sample, of 69 levels of 25 defects, was repeated in HSE06 in a cell about twice as large, at one k-point. In gaps over 2 eV the levels moved by 0.3% of the gap on average, the relaxation energies by 1.5% of their mean and the barriers by 5% of theirs. In narrower gaps those were 1.3%, 7% and 27%, the last mostly in a few cases. Cross-sections typically moved under twofold, but at worst by over 10⁵ (in Ge). By the later, fuller set of those repeats, about one in nine distances between the minima, and one in seven Huang–Rhys factors, moved by 10% or more. Searching 26 crossings in all coordinates changed their barriers by about 20% of their mean, and lowered 5 by over 0.1 eV. In a small cell, VASP's HSE06 repeated 172 sums of the two relaxation energies to 0.3% of their mean in the wider gaps, and to 0.5% in the narrower. In one more it ended in another electronic state, and was 55% higher. A barrier that rests on an extended curve is rough. Searching 61 defects again, with three times the random moves, found a lower state at 7 of their 183 stable charges (4%).", "definitions": "Q is the mass-weighted distance along the straight line from the higher charge's minimum (x = 0) to the lower's (x = 1). A charge's relaxation energy is its energy at the other's structure above its own minimum. Its phonon energy is from the cell's curvature along Q about that minimum, and its Huang–Rhys factor counts the phonons in its relaxation. A barrier on the curves is the least classical energy at which the two states meet, with the carrier at its band's edge. Tunnelling or a crossing off the line can make a real activation energy far lower, and a repulsive centre's field adds to it. Marcus's is (released − λ)²/4λ, for the mean relaxation energy λ, where the two are within twofold. A capture is inverted if it releases more than the final charge's relaxation energy. Light's energies are vertical ones, between the level and that band's edge. They're given where they lie in the gap and both charges keep the carrier on the defect, and don't show that it glows. A width is at half height, for a Gaussian. It takes one vibration along the line for all those in the cell, and so is narrower than they would give wherever soft and stiff ones both take part. A cross-section is for direct capture by many phonons alone, into one final structure, and is the coefficient over √(3kT/m), with the density-of-states mass. It leaves out capture through excited or hydrogen-like states, other vibrations, Auger capture and light, so a real one can be far larger. The carrier is taken to be in its band, though many oxides trap holes by themselves. A host's atom between the sites, with an empty site beside it, has sometimes just swung aside by about 1 Å, with its bonds whole. A small v is a vacancy.", "band_gap_eV": {"HSE06": 5.77, "DD-r²SCAN": 6.95, "HISS": 6.62, "r²SCAN": 4.99}, "level_above_valence_band_eV": {"HSE06": 4.56, "DD-r²SCAN": 4.98, "HISS": 4.78, "r²SCAN": 4.15}, "distance_between_the_minima_u½Å": {"HSE06": 1.19, "DD-r²SCAN": 1.16, "HISS": 1.11, "r²SCAN": 1.25}, "longest_move_of_an_atom_Å": {"HSE06": 0.12, "DD-r²SCAN": 0.11, "HISS": 0.1, "r²SCAN": 0.13}, "part_of_each_relaxation_energy_from_ions_beyond_the_cell_eV": 0.21, "states": [{"charge": -1, "net_spin_μB": 0, "structure_in_HSE06": "One H lies between the sites, with 1 Ti at 1.72 Å, 2 Si at 1.80 Å and 3 N at 2.06 to 2.13 Å. One Ti lies on a 4-fold site of Si, with 1 H at 1.72 Å and 4 N at 1.90 to 1.98 Å. Those two atoms are 1.72 Å apart.", "relaxation_energy_eV": {"HSE06": 0.78, "DD-r²SCAN": 0.81, "HISS": 0.84, "r²SCAN": 0.73}, "phonon_energy_meV": {"HSE06": 59, "DD-r²SCAN": 63, "HISS": 67, "r²SCAN": 54}, "Huang_Rhys_factor": {"HSE06": 11.0, "DD-r²SCAN": 11.0, "HISS": 11.0, "r²SCAN": 11.0}}, {"charge": -2, "net_spin_μB": 1, "structure_in_HSE06": "One H lies between the sites, with 2 Si at 1.75 Å and 1 Ti at 1.78 Å. One Ti lies 0.31 Å from a 4-fold site of Si, with 1 H at 1.78 Å and 4 N at 1.93 to 2.07 Å. Those two atoms are 1.78 Å apart.", "relaxation_energy_eV": {"HSE06": 0.77, "DD-r²SCAN": 0.81, "HISS": 0.84, "r²SCAN": 0.72}, "phonon_energy_meV": {"HSE06": 57, "DD-r²SCAN": 61, "HISS": 65, "r²SCAN": 52}, "Huang_Rhys_factor": {"HSE06": 11.0, "DD-r²SCAN": 12.0, "HISS": 11.0, "r²SCAN": 11.0}}], "electron_capture": {"reaction": "Ti_Si–H_i(-1) + e⁻ → Ti_Si–H_i(-2)", "centre": "repulsive", "energy_released_eV": {"HSE06": 1.21, "DD-r²SCAN": 1.97, "HISS": 1.85, "r²SCAN": 0.83}, "barrier_rests_on_an_extended_curve_in": "DD-r²SCAN and HISS", "barrier_on_the_curves_eV": {"HSE06": 0.07, "r²SCAN": 0.01}, "Marcus's_barrier_eV": {"HSE06": 0.06, "DD-r²SCAN": 0.41, "HISS": 0.3, "r²SCAN": 0.0}, "emitted_light_eV": {"HSE06": 0.44, "DD-r²SCAN": 1.15, "HISS": 1.01, "r²SCAN": 0.12}, "its_width_at_0_K_eV": {"DD-r²SCAN": 0.6, "HISS": 0.62}, "absorbed_light_that_frees_the_carrier_eV": {"HSE06": 1.99, "DD-r²SCAN": 2.78, "HISS": 2.69, "r²SCAN": 1.57}, "doubts_on_the_cross_section": "The coupling along the line is very weak, as it is where symmetry forbids it, so other vibrations, or a band just past the edge, may carry the capture.", "direct_multiphonon_cross_section_at_300_K_cm²": {"HSE06": 3.5e-23, "DD-r²SCAN": "under 1e-24", "HISS": "under 1e-24", "r²SCAN": 1.1e-22}, "in_HSE06": {"coupling_eV_per_u½Å": 0.0001, "coupling_taken_at": "Ti_Si–H_i(-2)", "Sommerfeld_factor_at_300_K": 0.0019, "coefficient_at_300_K_cm³_per_s": 4.8e-16, "cross_section_cm²": {"150 K": 4.8e-24, "450 K": 9.4e-23}, "its_activation_energy_near_300_K_eV": 0.07}}, "hole_capture": {"reaction": "Ti_Si–H_i(-2) + h⁺ → Ti_Si–H_i(-1)", "centre": "attractive", "energy_released_eV": {"HSE06": 4.56, "DD-r²SCAN": 4.98, "HISS": 4.78, "r²SCAN": 4.15}, "barrier_on_the_curves_eV": {"HSE06": "over 2.5", "DD-r²SCAN": "over 2.5", "HISS": "over 2.5", "r²SCAN": "over 2.5"}, "Marcus's_barrier_eV": {"HSE06": "over 2.5", "DD-r²SCAN": "over 2.5", "HISS": "over 2.5", "r²SCAN": "over 2.5"}, "emitted_light_eV": {"HSE06": 3.78, "DD-r²SCAN": 4.17, "HISS": 3.93, "r²SCAN": 3.42}, "its_width_at_0_K_eV": {"HSE06": 0.57, "DD-r²SCAN": 0.59, "HISS": 0.61, "r²SCAN": 0.55}, "absorbed_light_that_frees_the_carrier_eV": {"HSE06": 5.33, "DD-r²SCAN": 5.8, "HISS": 5.62, "r²SCAN": 4.87}, "doubts_on_the_cross_section": "In HSE06 the capture releases over three times its relaxation energy, where one vibration gives far too little, and other routes usually take over. An attractive centre often captures much faster through its hydrogen-like states.", "direct_multiphonon_cross_section_at_300_K_cm²": {"HSE06": "under 1e-24", "DD-r²SCAN": "under 1e-24", "HISS": "under 1e-24", "r²SCAN": "under 1e-24"}, "in_HSE06": {"coupling_eV_per_u½Å": 0.032, "coupling_taken_at": "Ti_Si–H_i(-1)", "Sommerfeld_factor_at_300_K": 41.0}}, "agreement_between_methods": {"the_level_lies": {"in the gap's upper half": "HSE06, DD-r²SCAN, HISS and r²SCAN"}, "the_lower_barrier_on_the_curves_is": {"the electron's": "HSE06, DD-r²SCAN, HISS and r²SCAN"}, "the_electron's_capture_is": {"inverted": "HSE06, DD-r²SCAN, HISS and r²SCAN"}, "the_hole's_capture_is": {"inverted": "HSE06, DD-r²SCAN, HISS and r²SCAN"}, "range_of_λ_among_the_hybrids_as_percent_of_its_mean": 9}, "atoms_in_HSE06": {"orbital_that_takes_the_carrier": "By Löwdin's projections at x = 0.5 and one k-point, which can make like atoms differ, it has 82% on Ti1 (mostly d), and 0% on the half of the atoms that is furthest from the defect.", "bonds_and_near_distances_that_change_most_Å_from_-1_to_-2": ["N4–Ti1 1.983 → 2.074", "N8–Ti1 2.882 → 2.798", "N3–Ti1 1.902 → 1.984", "N2–Ti1 1.902 → 1.984", "H1–Ti1 1.725 → 1.780", "Si2–H1 1.795 → 1.747"], "columns": "atom | place at x = 0, in Å from the defect's middle | move to x = 1, in Å | moments at x = 0 and 1, in μB | Bader charges likewise", "nearest_atoms": ["H1 | 0.23 0.83 0.00 | 0.00 0.07 0.00 | 0.00 0.00 | -0.58 -0.67", "Ti1 | -0.23 -0.83 0.00 | 0.08 -0.01 0.00 | 0.00 0.81 | 2.11 1.84", "Si1 | -0.56 1.60 -1.42 | 0.01 0.00 0.02 | 0.00 0.01 | 3.19 3.18", "Si2 | -0.56 1.60 1.42 | 0.00 0.00 -0.02 | 0.00 0.01 | 3.19 3.18", "N1 | 1.13 -2.16 0.00 | 0.07 -0.06 0.00 | 0.00 0.00 | -2.17 -2.25", "N2 | -0.45 -0.06 -1.72 | -0.10 0.04 -0.04 | 0.00 0.03 | -2.17 -2.27", "N3 | -0.45 -0.06 1.72 | -0.11 0.04 0.04 | 0.00 0.03 | -2.17 -2.27", "N4 | -1.79 -2.05 0.00 | 0.00 -0.06 0.00 | 0.00 0.02 | -2.20 -2.27", "N5 | -1.47 2.12 0.00 | 0.01 0.06 0.00 | 0.00 0.00 | -2.38 -2.39", "N6 | 1.04 2.32 -1.47 | 0.01 0.01 -0.01 | 0.00 0.00 | -2.38 -2.39", "N7 | 1.04 2.32 1.47 | 0.01 0.01 0.01 | 0.00 0.00 | -2.38 -2.39", "N8 | 2.43 0.29 0.00 | -0.01 -0.01 0.00 | 0.00 0.00 | -2.37 -2.38"]}, "curves_in_HSE06": {"columns": "x | Q in u½Å | the cell's energy in eV above its own minimum, of Ti_Si–H_i(-1) | of Ti_Si–H_i(-2). Brackets mark a point that the curve leaves out, as one charge's electrons are changing their state there or before it, and a dash one that wasn't obtained.", "points": ["-2.08 | -2.49 | 2.598 | –", "-1.53 | -1.83 | 1.400 | –", "-1.01 | -1.20 | 0.602 | (2.174)", "-0.49 | -0.59 | 0.143 | 1.249", "0.00 | 0.00 | 0.000 | 0.562", "0.25 | 0.30 | 0.036 | 0.316", "0.50 | 0.60 | 0.145 | 0.140", "0.75 | 0.90 | 0.323 | 0.035", "1.00 | 1.19 | 0.570 | 0.000", "1.50 | 1.79 | 1.261 | 0.137", "2.05 | 2.45 | 2.300 | 0.592", "2.63 | 3.14 | 3.670 | 1.388", "3.26 | 3.89 | 5.434 | 2.584"]}, "host_crystal": {"primitive_cell_Å": ["0.0000 0.0000 -2.9061", "3.8027 -6.5865 0.0000", "-7.6055 0.0000 0.0000"], "supercell_matrix": [[0, 2, 1], [0, 1, -1], [-4, -1, 0]], "nearest_image_Å": 13.2, "means_over_directions_in_r²SCAN": {"optical_permittivity": 4.02, "static_permittivity": 7.75, "mean_longitudinal_optical_phonon_meV": 130}, "masses_of_one_band_and_valley_in_HSE06": {"electron": {"density_of_states": 0.71, "harmonic_mean": 0.47}, "hole": {"density_of_states": 1.0, "harmonic_mean": 0.96}}}, "run_times": ["HSE06 relaxation and search for lower electronic states in our DFT code, 3 runs (169 atoms): 18 to 23 s each on one H100.", "HSE06 in our DFT code: both charges' relaxations, the points of both curves, and the searches for lower electronic states (169 atoms): 181 s on one H100.", "HSE06 relaxation of the perfect supercell, and band edges in the primitive cell, in our DFT code (168 atoms): 27 s on one H200.", "HSE06 electron–phonon couplings with the band edges in our DFT code (169 atoms): 118 s on one H100.", "DD-r²SCAN in our DFT code: both charges' relaxations, the points of both curves, and the searches for lower electronic states (169 atoms): 222 s on one H100.", "DD-r²SCAN relaxation of the perfect supercell, and band edges in the primitive cell, in our DFT code (168 atoms): 17 s on one H200.", "HISS in our DFT code: both charges' relaxations, the points of both curves, and the searches for lower electronic states (169 atoms): 210 s on one H100.", "HISS relaxation of the perfect supercell, and band edges in the primitive cell, in our DFT code (168 atoms): 37 s on one H200.", "r²SCAN in our DFT code: both charges' relaxations, the points of both curves, and the searches for lower electronic states (169 atoms): 565 s on 32 vCPUs (AMD EPYC 9755).", "r²SCAN relaxation of the perfect supercell, and band edges in the primitive cell, in our DFT code (168 atoms): 12 s on 32 vCPUs (AMD EPYC)."]}